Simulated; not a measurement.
{"step": "Co(acac)2* → Co(CH3C(O)CHC(CH2)O)(acac)* + H*", "covered_by": "I*, 6 in the cell, or 3.8 a nm²", "abbreviations": {"acac": "acetylacetonate, C5H7O2"}, "face": "CoSi(100)", "about": "Part of a network of reactions for the thermal atomic layer deposition of CoSi on itself. The slab was cut from the crystal at rev-vdW-DF2's lattice (a = 4.419 Å), and is 7.5 Å thick, with its lowest 50% of atoms held and Co and Si outermost. In rev-vdW-DF2 it had the lowest surface energy, by only 1 to 3%, of 29 endings of 6 low-index faces that aren't polar, each in its smallest cell, at chemical potentials midway between those of the film's equilibria with its two neighbouring solids. In rev-vdW-DF2's tests of this slab with Cl, CO and an adatom, a finer k-mesh than the energies' moved an energy of adsorption by up to 0.008 eV (0.5%), a wider cell (where the site was the same) by 0.005 eV (0.3%), and more held layers by 0.01 eV (0.7%), where the percentages are of those energies' mean size. The clean slab has no moment in rev-vdW-DF2, but r²SCAN+rVV10 has a magnetic state that is 20 meV an atom lower, which isn't used.", "method": "Plane-wave PAW DFT in our DFT code. rev-vdW-DF2 made the structures and vibrations, from starts that learned potentials proposed, and r²SCAN+rVV10, optB88-vdW and RPBE are single points on those structures. optB88-vdW is close kin to rev-vdW-DF2, so their agreement shows little. RPBE has no dispersion, so it binds large fragments too weakly, to the slab and to each other. A star marks what is adsorbed. Energies are electronic, with no zero-point energy unless they say so. PET-MAD ran with D3 dispersion. The slab is Co64Si64, with its lowest 64 atoms held, in a cell of 1.56 nm² by 27.5 Å, with a dipole correction. Its k-mesh is 2×2 shifted for structures and 2×2 shifted for energies, which are extrapolated from a Gaussian smearing of 0.2 eV. Each energy had a search for lower electronic states. rev-vdW-DF2's also tested for a magnet, and the other methods have spin only where it found one. In a bond or a structure the slab's atoms are marked (s) and the layer's (l), and z is from the slab's highest atom under the layer alone. Atoms count as bonded within 1.22 times the sum of their covalent radii plus 0.1 Å, and hollows of different stacking aren't told apart. Wavenumbers are with the slab held still, so by the reduced mass the stretch of a bond to one of its atoms is too low, by up to about half where that atom is much the lighter. The layer is held still too, so the stretch of a heavy atom's bond to one of its light atoms can be several times too low. The layer's copies are spectators, and whatever the equation names is added to them. Every structure has that same count, which stay whole on the slab but are arranged anew, and its energy is taken against the layer alone, as its own search arranged it, which needn't be the lowest way. What is added can squeeze the spectators into the rest of a small cell, which can cost more than on a wide face at this coverage. Only a metal atom that is added, bare or in a complex, may bond to spectators, and not if one of its ligands is their like. Any other bond to one counts as another species, and so as another step. Whether such a layer would form, or last at a process's temperature, isn't tested here. Each reactant and product is at its lowest found, in a cell of its own with the whole layer. But Co(acac)2* was sought by landing the free molecule, so a lower form may lie behind a barrier. A path may pass through such a form, and the values still count from the given one.", "the_layer_alone_in_rev-vdW-DF2": {"copies_by_their_bonds": {"I to 1 Co and 1 Si": 6}}, "search": "The learned potential PET-MAD began 18 scans and 40 guesses with the bonds half made, tried tops in 64 further arrangements of the spectators, and refined the lowest. DFT tried 2 of its lowest paths, and a lower one may exist. Moves between sites, of the spectators too, are taken to be faster than the step.", "known_errors": ["Against 15 barriers of small molecules on Ru, Rh, Ir and NiAl, derived from measurements (three are those of functionals that match molecular beams, one of them RPBE), the mean absolute error was 0.41 eV (46% of the mean size) in rev-vdW-DF2, 0.50 (55%) in r²SCAN+rVV10, 0.35 (39%) in optB88-vdW and 0.16 (18%) in RPBE. On average rev-vdW-DF2 put the 7 from the gas 0.56 eV (77%) too low, the 5 splittings on the surface 0.29 eV (31%) too low and the 3 recombinations 0.28 eV (22%) too high. In rev-vdW-DF2, 29 differences between them of over 0.2 eV (0.87 on average) were 58% off, and 86% had the right sign. So rev-vdW-DF2 missed our pass mark (0.2 eV and 25%, with differences under 50% off and 85% right in sign). RPBE met it. Trends between faces are barely tested. No measured case had a halogen, a precursor or a large ligand, or was on Mo or a silicide.", "In all 26 whole reactions that were checked against tabulated enthalpies (of metal halides, carbonyls and RuO₄), all four methods put the way from the gaseous precursor to the film too far uphill, by a mean 1.6 to 1.9 eV a molecule (47% to 57% of the mean size). Their spread doesn't show this error, and how it's shared among the steps is unknown.", "That check is of clean faces. Among spectators only two values were checked, water's binding among O on Ru and CO's barrier to burning among O on Rh (with 0.44 of a layer, against the measured 0.5), and the mean absolute error was 0.18 eV (20% of the mean size) in rev-vdW-DF2, 0.33 (37%) in r²SCAN+rVV10, 0.18 (21%) in optB88-vdW and 0.27 (30%) in RPBE. These are too few for a pass.", "A lower arrangement may exist. A fragment that is no step's reactant has seldom had such a start.", "Of 161 random states and tops on covered faces, a search twice as long from another seed found one lower by over 0.1 eV for 29 (18%), by 1.12 eV at most, and only a higher one for 25. It found one for 1 of the 2 that had none.", "In 14 random cases with no spin in the narrower cells, VASP's r²SCAN+rVV10 gave the saddles' heights over their two ends within 0.008 eV of this program's on average (1.0% of their mean size), and 0.04 eV at worst."], "outcome": "The top is a saddle that was converged on DFT's forces, with a negative curvature along its mode. DFT relaxations from its two sides gave the structures before and after it. Those could stop at 0.05 eV/Å, so either may be a shelf and no true minimum.", "top_above_the_reactants_eV": {"covered": {"rev-vdW-DF2": 1.3, "r²SCAN+rVV10": 1.19, "optB88-vdW": 1.42, "RPBE": 2.15, "range": "0.96 eV, 63% of their mean size (0.23 eV without RPBE)"}, "clean": {"rev-vdW-DF2": 0.61, "r²SCAN+rVV10": 0.55, "optB88-vdW": 0.72, "RPBE": 0.86}}, "top_above_the_free_molecule_eV": {"covered": {"rev-vdW-DF2": -0.72, "r²SCAN+rVV10": -0.83, "optB88-vdW": -0.87, "RPBE": 2.96, "range": "3.83 eV, 285% of their mean size (0.15 eV without RPBE)", "signs": "differ, but only by RPBE's"}, "clean": {"rev-vdW-DF2": -2.29, "r²SCAN+rVV10": -2.26, "optB88-vdW": -2.31, "RPBE": 0.64}}, "rise_of_the_top_from_the_clean_face_eV": {"rev-vdW-DF2": 1.57, "r²SCAN+rVV10": 1.42, "optB88-vdW": 1.44, "RPBE": 2.33, "range": "0.91 eV, 54% of their mean size (0.15 eV without RPBE)", "signs": "agree"}, "entrance": "PET-MAD pressed the molecule through the layer onto the slab and lifted it off in several ways, and DFT relaxed only the highest point of the lowest one or two, with the height of its centre held and springs that keep its bonds from stretching far, which can raise it. A point whose layer then moved by over 0.8 Å is passed over, so the easiest way in may be lower. It lay 2.7 Å from the slab, and at -0.46 eV against the free molecule in rev-vdW-DF2. So no clear barrier over the gas was seen, but the potential may hide one further in. The layer moved by up to 0.3 Å in that relaxation, so a point further in may lie higher.", "rates": {"about": "By transition-state theory, at kT/h over the highest in free energy of the top and the two sides, with no tunnelling, diffusion or count of equivalent paths. Where two fragments meet, a constant is per site, and is to be multiplied by both coverages. The adsorbate's atoms vibrate harmonically on a rigid slab, with imaginary modes and those under 50 cm⁻¹ raised to that, which understates the entropy of what is loosely bound. They leave out the layer's own vibrations and the entropy of its arrangements. The products apart have no energy here, so no rise to them is counted.", "°C": [200, 300, 400], "forward": {"rev-vdW-DF2_zero_point_change_to_the_top_eV": -0.21, "rev-vdW-DF2_prefactor_over_the_top_at_300_°C_per_s": "6.0e+11", "log10_rate_constant_per_s": {"rev-vdW-DF2": [0.1, 2.2, 3.6], "r²SCAN+rVV10": [1.3, 3.1, 4.4], "optB88-vdW": [-1.2, 1.1, 2.7], "RPBE": [-8.9, -5.3, -2.7], "range": [10.2, 8.4, 7.1], "range_without_RPBE": [2.5, 2.0, 1.7]}}, "from_the_gas": {"about": "Of an ideal gas that is trapped at every collision, and then either leaves or takes this step, on 15 sites a nm². It assumes a free way to where the path begins, which may be a ready hole in the layer, so the real chance may be orders of magnitude lower.", "collisions_per_site_and_s_at_10_Pa": [5000.0, 4600.0, 4200.0], "log10_chance_per_collision_if_the_way_in_is_free": {"rev-vdW-DF2": [-0.1, -0.7, -1.7], "r²SCAN+rVV10": [0.0, -0.2, -0.9], "optB88-vdW": [0.0, -0.1, -0.7], "RPBE": [-38.4, -33.1, -29.3], "range": [38.4, 33.0, 28.6], "range_without_RPBE": [0.1, 0.6, 1.0]}}}, "in_rev-vdW-DF2": {"apart": {"Co(acac)2*": "Co to 1 Co and 1 Si; O to 1 Co (×2)"}, "along_the_path": {"before": {"eV_against_the_top_on_the_structures_mesh": -1.05, "parting_C25–H27_Å": 1.1, "bonded": "Co to 1 Co and 1 Si; O to 1 Si (×2); C to 1 Co; O to 1 Co; Co to a spectator's I"}, "top": {"eV_against_the_top_on_the_structures_mesh": 0.0, "parting_C25–H27_Å": 1.66, "bonded": "Co to 1 Co and 1 Si; H to 1 Co; O to 1 Si (×2); H to 1 Si; O to 1 Co; Co to a spectator's I"}, "after": {"eV_against_the_top_on_the_structures_mesh": -0.31, "parting_C25–H27_Å": 2.66, "bonded": "Co to 1 Co and 1 Si; O to 1 Si (×2); H to 1 Co and 1 Si; O to 1 Co; Co to a spectator's I"}}, "at_the_top": {"bonds_to_the_slab_Å": {"Co1–Si(s)": [2.62], "Co1–Co(s)": [2.81], "H14–Co(s)": [1.84], "O15–Si(s)": [1.98], "O21–Si(s)": [1.81], "H27–Si(s)": [1.75], "O29–Co(s)": [1.96]}, "own_bonds_Å": {"C2–C6": 1.5, "Co1–O7": 1.92, "C6–O7": 1.27, "C6–C8": 1.42, "C8–C10": 1.38, "C10–C11": 1.48, "C11–H14": 1.14, "Co1–O15": 1.93, "C10–O15": 1.33, "C16–C20": 1.48, "Co1–O21": 1.94, "C20–O21": 1.38, "C20–C22": 1.36, "C22–C24": 1.44, "C24–C25": 1.4, "Co1–O29": 1.98, "C24–O29": 1.35}, "bader_charge_e": -1.0, "bader_charges_e": {"Co1": 0.97, "C2": 0.02, "C6": 0.8, "O7": -1.08, "C8": -0.01, "C10": 0.61, "C11": -0.02, "O15": -1.23, "C16": 0.03, "C20": 0.49, "O21": -1.28, "C22": 0.0, "C24": 0.56, "C25": -0.09, "O29": -1.07}, "work_function_eV": {"the_layer_alone": 5.19, "with_it": 4.23}, "wavenumbers_cm-1": "1093i 18 52 76 97 103 122 125 133 136 161 167 199 215 220 247 257 268 273 279 304 326 340 392 399 428 435 441 467 505 514 534 575 605 621 640 669 677 777 799 843 885 902 913 929 933 943 982 997 1001 1007 1013 1014 1126 1175 1179 1244 1256 1263 1296 1341 1347 1350 1352 1399 1400 1407 1414 1424 1428 1474 1493 1572 1590 2482 2926 2951 2970 2976 3018 3024 3041 3049 3059 3098 3111 3133", "to_the_nearest_spectators_Å": ["Co1–I(l) 2.59", "H27–I(l) 2.85", "H26–I(l) 3.16"], "structure_Å": "Co1 0.00 0.00 1.90; C2 -0.24 0.93 5.98; H3 -0.55 1.90 6.39; H4 -1.02 0.18 6.14; H5 0.67 0.62 6.53; C6 0.09 1.04 4.52; O7 -0.22 0.04 3.81; C8 0.70 2.22 4.04; H9 0.81 3.05 4.74; C10 1.22 2.43 2.78; C11 1.80 3.75 2.41; H12 1.80 4.45 3.26; H13 2.83 3.65 2.02; H14 1.12 4.27 1.66; O15 1.22 1.50 1.82; C16 -2.61 -2.81 3.23; H17 -3.46 -2.79 3.93; H18 -2.81 -3.55 2.44; H19 -1.70 -3.14 3.76; C20 -2.36 -1.47 2.63; O21 -1.26 -1.47 1.81; C22 -3.03 -0.33 2.91; H23 -3.90 -0.40 3.57; C24 -2.67 1.00 2.48; C25 -3.47 2.11 2.74; H26 -3.01 3.10 2.69; H27 -4.26 2.52 1.35; H28 -4.36 1.98 3.36; O29 -1.55 1.21 1.74; Co(s) 0.50 0.08 -0.86; Si(s) -1.01 -1.51 0.02; Co(s) 1.14 3.88 -0.15; Si(s) 2.07 1.69 0.04; Si(s) -4.11 1.65 -0.16; Co(s) -1.97 0.76 -0.12; I(l) 1.73 -1.88 2.31; I(l) -5.96 4.57 2.35; I(l) -1.69 5.95 2.38"}}, "notes": ["Each method takes the free molecule at its own lowest spin, with 1 unpaired electron in rev-vdW-DF2, but 3 in r²SCAN+rVV10. On the surface they all began from rev-vdW-DF2's spin, so one that favours another may bind it too weakly, by up to several tenths of an eV.", "In RPBE the reactant lies above the free molecule at this structure, so barriers and rates from that state mean little there."], "doubts": ["Some of these results are doubtful; see the notes after them."], "notes_on_the_results": {"doubts": ["Co(acac)2* has a moment, but r²SCAN+rVV10 would make the whole slab a magnet. So that method ran without spin, and its energy includes rev-vdW-DF2's change with spin, of -0.05 eV.", "Co(acac)2* has a pose 0.77 eV lower in rev-vdW-DF2 that counts as broken, though its Co–O distance is only 2.42 Å, so its energy depends on where a bond is taken to end.", "In rev-vdW-DF2 1 of 6 starts of Co(acac)2* didn't stay as they were. The lowest of those became Co(acac)* + acac*, 0.77 eV below the given state, which may be short-lived."]}, "run_times": ["a search for a fragment's layers with the learned potential PET-MAD (144 atoms): 2,284 s on 16 vCPUs (AMD EPYC).", "anneals by molecular dynamics, and relaxations with a learned potential, and not DFT (134 atoms): 41 s on one shared H100.", "relaxations with a learned potential, and not DFT (134 atoms): 2 s on one shared H100.", "rev-vdW-DF2 relaxation of a slab in our DFT code, 5 runs (134 atoms): 81 to 164 s each on 16 vCPUs (AMD EPYC, Intel Xeon).", "rev-vdW-DF2 single point on a slab in our DFT code, with a search for lower electronic states, 4 runs (134 to 163 atoms): 124 to 4,796 s each on 16 vCPUs (AMD EPYC, Intel Xeon).", "a search for a fragment's poses with the learned potential PET-MAD (157 atoms): 4,146 s on 16 vCPUs (AMD EPYC).", "a search for a step's saddles with the learned potential PET-MAD, 2 runs (157 to 163 atoms): 3,274 to 3,398 s each on 16 vCPUs (AMD EPYC).", "a search for a fragment's poses among spectators with the learned potential PET-MAD (163 atoms): 2,196 s on 16 vCPUs (AMD EPYC).", "rev-vdW-DF2 search for a saddle and its ends in our DFT code, with the learned potential PET-MAD choosing the steps (163 atoms): 3,099 s on 16 vCPUs (AMD EPYC).", "r²SCAN+rVV10 single point on a slab in our DFT code, with a search for lower electronic states, 2 runs (134 to 163 atoms): 298 to 428 s each on 16 vCPUs (AMD EPYC, Intel Xeon).", "optB88-vdW single point on a slab in our DFT code, with a search for lower electronic states, 2 runs (134 to 163 atoms): 77 to 95 s each on 16 vCPUs (AMD EPYC).", "RPBE single point on a slab in our DFT code, with a search for lower electronic states, 2 runs (134 to 163 atoms): 64 to 75 s each on 16 vCPUs (AMD EPYC).", "rev-vdW-DF2 force constants of an adsorbate by finite differences in our DFT code, 5 runs (163 atoms): 1,232 to 3,206 s each on 16 vCPUs (AMD EPYC, Intel Xeon)."]}